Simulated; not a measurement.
{"formula": "NaPuF4", "space_group": "P4/mmm", "property": "effective masses", "method": {"name": "r²SCAN without spin–orbit coupling or phonons, as the bare bands' conductivity masses, averaged over each edge's carriers at 300 K", "program": "The DFT code and BoltzTraP2 26.3.1"}, "notes": ["A carrier's mass is the harmonic mean over directions.", "The distance to the next band is the least at one k-point, among the states within 0.1 eV of the edge.", "The masses are averaged over magnetic domains.", "The moments are held in their order, which a real crystal may have lost at 300 K. Another order, even of nearly the same energy, can halve or double a heavy mass.", "Values are capped at 50 mₑ. A heavier mass is only rough, and the interpolation's noise can make it far too light.", "In reality an actinide's 5f bands are much changed by spin–orbit coupling and by correlation, which are left out, so the figures for any edge that is made of them are only a rough guide.", "The remaining notes are on the crystal's structure and ground state.", "A partly filled 5f shell has several states in r²SCAN, and a calculation can end in one that is up to 0.1 eV per atom above the lowest, with another gap and another ranking of the magnetic orders.", "r²SCAN puts the filled 5f levels of plutonium too high and the empty ones too low, so the real gap may be much wider than r²SCAN's, as it was by 1.5 to 2 eV in our tests of three dioxides.", "r²SCAN can choose the wrong magnetic order, or give one to a crystal that really has none."], "caution": "Some of these results are doubtful; see the notes after them.", "values": {"electron_mass_mₑ": 15, "electron_masses_by_direction_mₑ": {"in the ab plane": 9.8, "along c": "over 50"}, "electron_density_of_states_mass_mₑ": 18, "effective_density_of_conduction_states_at_300_K_per_cm3": 1.9e+21, "distance_to_the_next_conduction_band_of_its_spin_eV": 0.5, "hole_mass_mₑ": "over 50", "hole_masses_by_direction_mₑ": {"in the ab plane": 34, "along c": "over 50"}, "hole_density_of_states_mass_mₑ": 25, "effective_density_of_valence_states_at_300_K_per_cm3": 3.2e+21, "distance_to_the_next_valence_band_of_its_spin_eV": 0.03}, "structure": {"cell": {"a": 3.946, "c": 5.547}, "sites": [["Na", "1a", 0, 0, 0], ["Pu", "1d", 0.5, 0.5, 0.5], ["F", "4i", 0, 0.5, 0.259]], "relaxed_in": "r²SCAN", "starting_structure": "a calculated one from the Alexandria database"}, "ground_state": {"method": "r²SCAN", "program": "dft", "energy_above_hull_meV_per_atom": 10, "magnetic_order": "antiferromagnetic"}, "notes_on_the_results": {"notes": ["Electrons: 9.85 mₑ in the ab plane and 440 along c, with a harmonic mean of 14.6. Their density-of-states mass, with all bands and valleys, is 18.0 mₑ. At the edge's own wavevector, the next band of its spin lies 0.70 eV higher. Among the states within 0.1 eV of the edge, that vertical distance falls to about 0.50 eV.", "Holes: 33.9 mₑ in the ab plane and 1900 along c, with a harmonic mean of 50. Their density-of-states mass, with all bands and valleys, is 25.1 mₑ. At the edge's own wavevector, the next band of its spin lies 0.33 eV lower. Among the states within 0.1 eV of the edge, that vertical distance falls to about 0.03 eV.", "HSE06 puts a band edge in another valley, so the masses may differ from these.", "The gap of these bands, 0.80 eV, is well under HSE06's, 3.51, so their edges may be other states than the real ones, or have other shapes.", "The magnetic cell is twice as large as the crystal's primitive cell. That folds the bands, so the next band can be the same one, brought from another wavevector.", "The remaining notes are on the crystal's structure and ground state.", "The ground state's moments on plutonium are the spins alone, without the orbital moments that spin–orbit coupling brings. The real moments on plutonium, and their order, may be quite different, or they may vanish.", "In its magnetic order, a distortion strains the crystal by up to 1.0%, which is averaged out in the structure that is given."], "on_the_method": {"known_error": "We have no test on magnets or on bands as narrow as its electrons' and holes', whose masses depend strongly on the functional, and whose real carriers often hop as small polarons."}}, "run_times": {"this_property": ["r²SCAN single point with band energies, 6 runs (12 atoms, 210 k-points, spin-polarised): from 11 s to 31 s (both of those: bands at 69 k-points) on 16 vCPUs, summing to 2.0 min.", "BoltzTraP2, band interpolation and Boltzmann transport (12 atoms, 6 bands, 204 irreducible k-points): 5 s on 4 vCPUs (Intel Xeon).", "Together these used 33 vCPU-minutes."]}}